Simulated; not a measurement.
{"formula": "Cs3ZnH5", "space_group": "I4/mcm", "property": "point defect", "of": {"defect": "interstitial Li"}, "method": {"name": "r²SCAN supercell at one k-point, searched from several starting structures in PBEsol, corrected for its size, and set against HSE06's band edges", "program": "VASP 6.6.1, with our DFT code for the band edges and the permittivity, and pydefect 0.10.1 for the correction"}, "notes": ["Charges from +1 to −1 were calculated, in a supercell of 72 atoms whose images lie 11.7 Å apart. There, at one mean-value k-point, away from Γ, VASP relaxed eight defect structures with PBEsol, and then, with r²SCAN, the best at each charge that the defect held. A relaxation stops, often at its first step in the second functional, once it is predicted to gain under 4 meV more in the first or 8 meV in the second, and that gain is counted. One that runs out of steps may have up to 50 meV left. The size correction (after Kumagai and Oba) uses a static permittivity of 8.0 to 8.6 by axis.", "Only its likeliest places were calculated, so a lower one may have been missed. Only the nearest neighbours are listed, so longer bonds may be left out. HSE06 often makes so wide a gap too narrow, by a few tenths of an eV or, in the widest, by over 2 eV, so levels may lie further from one edge or both than is given, and one just inside the true gap may be missed. The edges' error also passes into the formation energies of charged states, and of those with a shallow or localised carrier.", "The remaining notes are on the crystal's structure and ground state.", "The gap in r²SCAN is typically 20 to 30% too narrow, by our tests."], "caution": "Some of these results are doubtful; see the notes after them.", "values": {"host_band_gap_eV": 3.71, "stable_charges": [1, 0], "further_charges_may_be_stable": true, "transition_levels": [{"charges": "+1/0", "above_valence_band_eV": 3.32, "below_conduction_band_eV": 0.38}], "formation_energy_with_fermi_level_at_valence_band_top_eV": {"+1": -1.25, "0": 2.07}, "formation_energy_with_fermi_level_in_mid_gap_eV": 0.6, "growth_for_these_energies": {"chemical_potentials_from_elements_at_0_K_eV": {"Li": -0.43}, "in_equilibrium_with": ["elemental Cs", "solid Cs₂ZnH₄ from the Materials Project", "solid CsLiH₂ (structure by analogy)"]}, "unpaired_electrons": {"+1": 0, "0": 1}, "capture_of_a_carrier": {"charge_before": 0, "captures": "hole", "zero_phonon_line_eV": 3.32, "relaxation_energy_eV": 1.88, "mean_phonon_energy_meV": null, "huang_rhys_factor": null, "classical_barrier_to_nonradiative_capture_eV": null, "emission_peak_if_radiative_eV": 1.44, "emission_width_at_300_K_eV": 0.78}}, "structure": {"cell": {"a": 8.246, "c": 12.206}, "sites": [["Cs", "4a", 0, 0, 0.25], ["Cs", "8h", 0.1781, 0.6781, 0], ["Zn", "4b", 0, 0.5, 0.25], ["H", "4c", 0, 0, 0], ["H", "16l", 0.1149, 0.6149, 0.3297]], "relaxed_in": "r²SCAN", "starting_structure": "a calculated one from the Materials Project"}, "ground_state": {"method": "r²SCAN", "program": "our DFT code", "energy_above_hull_meV_per_atom": 0, "magnetic_order": "none"}, "notes_on_the_results": {"notes": ["Aligned by the mean electrostatic potential, HSE06's valence-band top lies 0.46 eV below r²SCAN's, and its conduction-band bottom 0.15 eV above r²SCAN's, whose gap is 3.10 eV with the supercell's settings. Unless it is said below, a deep level stays put while those edges move, so its depth changes by that edge's shift.", "At a charge of +1, it has 4 H at 1.93 to 2.09 Å, and one H atom has moved 1.0 Å towards it. At a charge of 0, with one unpaired electron and 46% of the atoms' spin on one Li, it has 3 H at 1.90 to 2.10 Å and 1 Zn at 2.21 Å, and 2 H atoms have moved 1.6 Å off their sites. At a charge of −1, it has 3 H at 1.94 to 2.23 Å and 1 Zn at 2.25 Å, and 2 H atoms have moved 1.8 to 1.9 Å off their sites.", "By these energies the crystal can't form from H₂ at 1000 K and 1 bar (−0.71 eV for H), so the growth that needs the least of that gas is taken, whether or not it is the best. From its element at 0 K, whatever else that would form, it costs 0.43 eV less.", "At a charge of 0 the defect can capture a hole from the valence-band top, which frees 3.32 eV. The atoms then rearrange, by 21.9 amu^½ Å in mass-weighted distance, and give 1.88 eV to phonons, so the emission peaks at 1.44 eV. Of that relaxation, 0.32 eV is the correction for the cell's size, mostly for the ions' polarisation beyond it. The motion and its forces are only those within the cell. An atom moves by 1.5 Å or more, so that distance is too long if a like site lies nearer. By the forces that set off that motion, the phonons' mean energy is 33 meV, and so the Huang–Rhys factor is 57. That makes the band 0.59 eV wide at half its height in the cold, and 0.78 eV at 300 K. The two states' parabolas cross 0.28 eV up, which is the classical barrier to capture without light. Any error in HSE06's gap passes into these energies. One pair of parabolas doesn't describe so long a move, so the phonons' energy, the Huang–Rhys factor and the barrier can't be trusted. In our tests in GaN, this method's emission peaks were 0.15 to 0.9 eV too low.", "At a charge of −1 the defect has more electrons than its kind usually holds. The extra electrons may be trapped on the host's atoms beside it, and no run shows whether they would be lower if trapped far away.", "A charge more negative than 0 would be unusual for this defect, and isn't counted. Whether a charge more negative than 0 is stable isn't known, since that turns on an energy that this method can't give.", "These numbers aren't settled, and are only for information. With the Fermi level at the valence-band top, the formation energy came out at 5.62 eV at a charge of −1. Counted from the valence-band top, the runs put the level (0/−1) at 3.55 eV.", "With the Fermi level less than 1.25 eV above the valence-band top its energy is below zero, so it would form until it had pushed the Fermi level back."], "on_the_method": {"known_error": "This sort of defect wasn't checked systematically, but donors' levels deeper than 0.1 eV were 0.4 eV from measured ones on average, and anion vacancies' 0.6 eV; formation energies were 0.5 eV off for Schottky and Frenkel pairs, nearly all in halides, and a like calculation of neutral oxygen vacancies was 0.8 eV off."}}, "run_times": {"this_property": ["Our DFT code, r²SCAN single point (18 atoms, 3×3×3 k-mesh): 7 s on 4 vCPUs (AMD EPYC).", "Our DFT code, HSE06 single point (18 atoms, 16 k-points): 36 s on 16 vCPUs (AMD EPYC).", "Our DFT code, r²SCAN single point with band energies (18 atoms, 75 k-points, bands at 4 k-points): 10 s on 4 vCPUs (AMD EPYC).", "Our DFT code, r²SCAN DFPT Γ-point phonons, permittivity and Born charges with their ground state (18 atoms, 3×3×3 k-mesh, further k-points of its own for the field's response): 28 s on 16 vCPUs (AMD EPYC).", "pydefect, finite-size charge corrections, 10 runs: 2 to 3 s each on 4 vCPUs (AMD EPYC), summing to 22 s.", "Its runs, timed or not, include those on the perfect crystal, and any on an element, but not those behind its hull of competing phases."]}}